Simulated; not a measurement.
{"formula": "HgZnTe2", "space_group": "Cm", "property": "refractive index and optical absorption", "method": {"name": "r²SCAN+rVV10 by independent particles, moved to HSE06's gap, without excitons, local fields, phonons or spin–orbit coupling", "program": "dft", "known_error": "In our tests on 54 crystals with direct gaps over 1.2 eV, it missed the refractive index measured below the gap by 3% on average, while Abbe numbers were about a quarter too high, and absorption near the edge was often only half the measured."}, "notes": ["If p, d or f levels of Hg and Te form a band edge, spin–orbit coupling mixes them, which can shrink the spread between polarisations.", "The remaining notes are on the crystal's structure and ground state.", "The ground state's two gaps alone don't show whether spin–orbit coupling has inverted the bands.", "Without spin–orbit coupling, a narrow gap in r²SCAN+rVV10 of a compound of Sb, Te, Hg or Tl can be too wide as well as too narrow.", "With spin–orbit coupling a gap in r²SCAN+rVV10 is usually too narrow, unless the bands are inverted, so it needn't be nearer the real one than the gap without."], "caution": "Some of these results are doubtful; see the notes after them.", "structure": {"cell": {"a": 14.747, "b": 4.436, "c": 7.739, "beta": 99.67}, "sites": [["Hg", "2a", 0, 0, 0], ["Hg", "2a", 0.2449, 0, 0.7335], ["Zn", "2a", 0.4938, 0, 0.4837], ["Zn", "2a", 0.7486, 0, 0.2426], ["Te", "2a", 0.194, 0, 0.0683], ["Te", "2a", 0.4384, 0, 0.7892], ["Te", "2a", 0.6747, 0, 0.5302], ["Te", "2a", 0.9301, 0, 0.3169]], "relaxed_in": "r²SCAN+rVV10", "starting_structure": "a calculated one from the Alexandria database"}, "values": {"refractive_index_at_long_wavelengths": 3.08, "electronic_permittivity": 9.48, "refractive_index_at_589_nm": 3.55, "refractive_index_at_589_nm_by_polarisation": {"perpendicular to the bc plane": 3.49, "along b": 3.58, "along c": 3.58}, "birefringence_at_long_wavelengths": 0.042, "birefringence_at_589_nm": 0.097, "abbe_number": null, "onset_of_direct_absorption_at_1_per_μm_eV": 1.07, "onset_above_band_gap_eV": 0.1, "onset_of_direct_absorption_at_10_per_μm_eV": 2.14, "direct_absorption_at_589_nm_per_μm": 9.6, "efficiency_of_an_ideal_solar_cell_0.5_μm_thick_by_direct_absorption_percent": 28.1}, "ground_state": {"method": "r²SCAN+rVV10", "program": "dft", "energy_above_hull_meV_per_atom": 8, "magnetic_order": "none"}, "notes_on_the_results": {"notes": ["Every transition is moved up by 0.45 eV, which makes the least direct gap 0.97 eV, as in HSE06. That is also its band gap.", "The transition across r²SCAN+rVV10's least direct gap, at Γ, is allowed: its Kane energy 2|p|²/m is 3.89 eV, as a mean over polarisations. Another strong transition lies only 0.10 eV higher, and isn't counted.", "Some polarisation reaches 1 per μm at 1.00 eV, and at 1.13 eV all of them do, a spread of 0.14 eV. The first polarisation lies along b and the last at 42° from c, 90° apart.", "Up to 8 eV, the mean ε₂, smoothed, has peaks of 11 at 2.9 eV, 12 at 5.3 eV and 9.2 at 6.6 eV.", "Light of 589 nm lies above the direct gap, so the index there is the real part of a complex one, which we haven't tested and which can change fast with the wavelength. The mean index rises by 0.4077 from 656 to 486 nm, for an Abbe number of 6.3, which doesn't count, since the crystal absorbs at or near those wavelengths.", "Sunlight (AM1.5G) offers 50.2 mA/cm² above the band gap of 0.97 eV, of which a film 500 nm thick on a mirror, with no reflection at its front, absorbs 45.3. With only the radiative loss of a perfect absorber with that gap, a film's efficiency would be 28.1%.", "Spin–orbit coupling, which is left out, narrows the least direct gap by 0.28 eV, and may move the onsets by as much. The absorption at 589 nm could then be much stronger.", "The onsets share the error of HSE06's gap. In our tests on 27 semiconductors to which it gave under 1 eV, HSE06 missed the measured gap by 0.2 eV on average."]}, "run_times": {"this_property": ["HSE06 single point with band energies (8 atoms, 72 k-points, bands at 1 k-point): 41 s on 16 vCPUs (AMD EPYC).", "r²SCAN+rVV10 single point with independent-particle optics, 2 runs (8 atoms, 128 k-points): 56 s (1 k-point for the optics, 14 empty bands) and 22 min (44 empty bands) on 4 vCPUs (AMD EPYC).", "Together these used 1.7 vCPU-hours."]}}